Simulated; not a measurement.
{"formula": "C4H8BNaO4", "space_group": "C2/c", "property": "band gap", "method": {"name": "HSE06, without phonons or spin–orbit coupling, but for the values that name the coupling", "program": "dft"}, "structure": {"cell": {"a": 7.892, "b": 14.244, "c": 5.694, "beta": 104.48}, "sites": [["Na", "4e", 0, 0.0821, 0.25], ["H", "8f", 0.1009, 0.4041, 0.9444], ["H", "8f", 0.1439, 0.3209, 0.4002], ["H", "8f", 0.1512, 0.4722, 0.215], ["H", "8f", 0.1975, 0.2621, 0.1554], ["B", "4e", 0, 0.8806, 0.25], ["C", "8f", 0.1964, 0.4145, 0.1186], ["C", "8f", 0.2254, 0.3247, 0.2712], ["O", "8f", 0.0954, 0.1719, 0.603], ["O", "8f", 0.1366, 0.0633, 0.9192]], "relaxed_in": "r²SCAN+rVV10", "starting_structure": "a measured one from the Crystallography Open Database"}, "values": {"band_gap_eV": 6.17, "gap_type": "direct", "valence_top_at": "Γ", "conduction_bottom_at": "Γ", "least_direct_gap_eV": 6.17, "band_gap_with_spin_orbit_eV": 6.17}, "ground_state": {"method": "r²SCAN+rVV10", "program": "dft", "energy_above_hull_meV_per_atom": 188, "band_gap_eV": 4.9, "magnetic_order": "none"}, "notes_on_the_results": {"notes": ["Spin–orbit coupling doesn't change the gap in r²SCAN on this structure, and so is taken not to change HSE06's."], "on_the_method": {"known_error": "In our tests on 19 crystals other than halides to which it gave over 6 eV, HSE06 missed the measured gap, mostly an edge of absorption, by 0.65 eV on average, and was usually too narrow."}}, "run_times": {"this_property": ["HSE06 single point with band energies (36 atoms, 24 k-points, bands at 2 k-points): 20 s on 16 vCPUs (AMD EPYC).", "r²SCAN single point (36 atoms, 36 k-points): 12 s on 4 vCPUs (AMD EPYC).", "r²SCAN single point (36 atoms, 135 k-points): 8 s on 16 vCPUs (AMD EPYC).", "r²SCAN single point with band energies (36 atoms, 36 k-points, bands at 72 k-points): 9 s on 16 vCPUs (AMD EPYC).", "r²SCAN single point with band energies (36 atoms, 36 k-points, bands at 5 k-points): 13 s on 4 vCPUs (AMD EPYC).", "r²SCAN+SOC single point with band energies (36 atoms, 36 k-points, with a search for the band edges over many further k-points): 13 s on 16 vCPUs (AMD EPYC).", "Together these used 15 vCPU-minutes.", "Of these, the runs added for a study of the band edges with spin–orbit coupling (methods run: r²SCAN, r²SCAN+SOC) used 9.7 vCPU-minutes.", "A calculation may also rest on runs that weren't added for it."]}}